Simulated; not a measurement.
{"series": "the step the O vacancy + H₂ → 2 H on its cations, at the O vacancy of amorphous Al₂O₃ in a stack of amorphous Al₂O₃ on bixbyite In₂O₃(001), by its depth at interface 2, bixbyite In₂O₃(001) over amorphous Al₂O₃", "what_changes": "its depth, and with it the local bonds and strain, which differ from site to site", "about": "These values are gathered from the members' own records, and the series may have further members that aren't given here. A pair of members is compared in the methods that have both. The methods disagree on it if two put it in opposite orders, each by more than any stated margin, and it's otherwise too close to tell if one is within that margin. Signs are counted likewise. A percentage is null where the mean size is within the margin. Agreement between methods doesn't show that they're right.", "quantities": [{"quantity": "the reaction energy, in eV", "methods_and_checks": ["Plane-wave PAW DFT, with waves that fade out about a cutoff of 510 eV and end at 561, the one k-point (¼, ¼, ¼) and 0.01 eV of Gaussian smearing. A learned potential proposed each route, and r²SCAN and HSE06 each relaxed its ends and its elastic band, unless a member's note says otherwise. The other hybrids are single points on HSE06's path, and the other functionals on r²SCAN's. Each member has its own lowest route, so the partner atoms can differ, as well as what the series changes. A route has a start and an end. Each is this route's own local minimum, with the reactants or the products side by side, and their lowest form can lie well under it. A site alone was relaxed once from the clean stack's structure, with no search for lower forms. Against 10 measured activation energies of H₂'s reaction with dangling bonds and of the H's loss, with zero-point terms, HSE06 was 0.35 eV off on average (16% of their size). That missed our marks, but beat predicting no change between like cases. The others' mean misses were: HISS 0.36 eV (17%), r²SCAN 0.39 eV (18%). At the Si and Ge of a channel, its barriers counted from H₂ in the gas were on average 0.33 eV too low (21%), and its energies to free an H atom 0.48 eV too high (18%). Some of the measured barriers count from H₂ dissolved in the oxide, which could move that first error by 0.1 eV (6%) either way. Those are all in Si, SiGe, SiC or SiO₂, and no other material's, passivant's or step's energy was checked. On amorphous Al₂O₃ on bixbyite In₂O₃(001): The disorder of so small a cell leaves a built-in field of about 0.5 V/nm in the film, in HSE06, which shifts its levels with depth."], "members": [{"member": "at a depth of 0.0 Å (O177, which was bonded to two Al and two In)", "HSE06": -0.36, "HISS": -0.42, "r²SCAN": -0.38, "r²SCAN+rVV10": -0.37, "RPBE": -0.32}, {"member": "at a depth of 1.1 Å (O167, which was bonded to three Al and one In)", "note": "In r²SCAN the program warned that an end may lie above its minimum, which would make the barrier from it too low. In r²SCAN an atom over 5 Å away moves by over 0.4 Å between the ends, so the energies may include a change in the stack itself. In r²SCAN the path passes a well of at least 0.31 eV, so it is more than one step, and only one of its tops was climbed. The hybrids' values are single points on r²SCAN's path.", "HSE06": -1.3, "HISS": -1.66, "r²SCAN": -1.26, "r²SCAN+rVV10": -1.21, "RPBE": -0.84}], "agreement": {"margin": 0.05, "all methods": {"on_each_member's_sign": {"agree": 2, "disagree": 0}, "on_each_pair's_order": {"agree": 1, "disagree": 0}}, "HISS against HSE06": {"on_each_member's_sign": {"agree": 2, "disagree": 0}, "on_each_pair's_order": {"agree": 1, "disagree": 0}, "mean_difference": -0.21, "mean_absolute_difference_as_percent_of_the_mean_size": 25.3, "mean_absolute_difference_in_changes_between_members_as_percent_of_their_mean_size": 31.9}, "r²SCAN against HSE06": {"on_each_member's_sign": {"agree": 2, "disagree": 0}, "on_each_pair's_order": {"agree": 1, "disagree": 0}, "mean_difference": 0.01, "mean_absolute_difference_as_percent_of_the_mean_size": 3.6, "mean_absolute_difference_in_changes_between_members_as_percent_of_their_mean_size": 6.4}, "r²SCAN+rVV10 against HSE06": {"on_each_member's_sign": {"agree": 2, "disagree": 0}, "on_each_pair's_order": {"agree": 1, "disagree": 0}, "mean_difference": 0.04, "mean_absolute_difference_as_percent_of_the_mean_size": 6.0, "mean_absolute_difference_in_changes_between_members_as_percent_of_their_mean_size": 10.6}, "RPBE against HSE06": {"on_each_member's_sign": {"agree": 2, "disagree": 0}, "on_each_pair's_order": {"agree": 1, "disagree": 0}, "mean_difference": 0.25, "mean_absolute_difference_as_percent_of_the_mean_size": 30.1, "mean_absolute_difference_in_changes_between_members_as_percent_of_their_mean_size": 44.7}}}]}